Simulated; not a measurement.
{"capacitor": "A film of polar (Pca2₁) ZrO₂ (001), 8 cation planes thick, at the polar bulk's lattice, between Mo(110) electrodes, with 1/2 O added and 1/2 H added for each outermost cation at the top face", "model": "It's a periodic stack at 0 K, which starts as one domain with abrupt, coherent interfaces, though the search may move their outermost anions. One slab of the electrode joins the film's top to the next image's bottom, which shorts the capacitor. The cell's area is 80.0 Å², each plane has 6 of the film's cations, and the electrodes are strained onto it. Unless a change is named, the film starts stoichiometric, with each face ending in half of a plane of O, one for each outermost cation. Polarisation is counted from the cubic fluorite's, with every O kept between its two planes of cations.", "method": "Plane-wave PAW DFT in VASP 6.6.1 at 520 eV, with 2 irreducible k-points, Gaussian smearing of 0.15 eV and no spin. For each face the learned potential PET-MAD proposed structures, from a basin-hopping search of the registry and the outermost atoms' places, at one orientation of the electrode. Where it found several low ones, they were ranked by three DFT steps each, in a film of 6 cation planes whose middle was held as in the bulk. The whole stack's atoms and its third cell vector were then relaxed in r²SCAN+rVV10, with PET-MAD proposing the steps. Every other method is a single point on that structure. A barrier is the distance from the Fermi level to the film's band edge, extrapolated to its outermost cations along the straight line of the electrostatic potential at its middle's atoms, whose slope is the field. In a polar (001) fluorite that line is fitted with a tail from each face, which falls to 31% a plane, so its field is the one that the middle would have without the faces' distortions. r²SCAN+rVV10's edges are those of a crystal that repeats the film's middle, on a Γ-centred mesh and without spin–orbit coupling. Each other method's edges are those, moved by its difference from r²SCAN+rVV10 in the bulk. r²SCAN+rVV10, PBEsol, LDA and RPBE, whose gaps are too small, are each self-consistent in the whole stack, as is TASK, whose gap is wider. The values with HSE06's edges keep r²SCAN+rVV10's potential and Fermi level in the stack. The polarisation is the Berry phase of the crystal that repeats the middle, and the displacement field adds the electrons' response to the film's field, by PBEsol's optical permittivity. A layer's offset is null where it lacks a fifth or more of the bulk's anions. A contact is a pair within 1.2 times the sum of its covalent radii, and isn't a bond where anions lie between two metals.", "known_errors": "These ideal interfaces miss our marks against measured ones, which are rough, oxidised and full of defects. Our 52 barriers with HSE06's edges are a mean of 0.6 eV (28%) off, counting three that we couldn't calculate as wholly wrong, and their changes between electrodes 0.47 eV (94%), with 71% of signs right. In GaN the Fermi level always came out too near the valence band, by up to 1.2 eV. In our own tests, HSE06 in the whole stack differed from its edges alone by a mean of 0.15 eV, and by up to 0.7 (25%). An electrode twice as thick moved two stacks' barriers by up to 0.07 eV (3%), and Quantum ESPRESSO matched VASP's PBEsol barriers to a mean of 0.01 eV (under 1%). The barriers' changes on switching also miss our mark. Eight are a mean of 0.7 eV (130%) from measured ones, which is worse than guessing no change. SrRuO₃'s screening length on BaTiO₃ is 2.1 and 3.4 times two measured ones. An electrode twice as thick moved two stacks' changes by 0.05 eV (14 and 10%). The four built-in voltages that we checked against measurements were a mean of 1.3 V (about 190%) off, and two had the wrong sign. These energies have no measured values to be checked against. Faces of nearly the same energy can have very different barriers, and the search can miss a lower one. Between HfO₂, Hf₀.₅Zr₀.₅O₂ and ZrO₂ on one electrode, beyond the usual shift between those films, 30% of the barriers differed by over 0.25 eV (14% of their mean), and the worst by 2.5 eV, which can reverse the change on switching. So such a difference may come from the face that was found, and not from the film or electrode.", "numerical_checks": {"polarised_upwards": "The relaxation took 7 DFT points, and left a largest force of 0.017 eV/Å. With the faces' tails fitted, r²SCAN+rVV10's voltage across the film, as the top's barrier less the bottom's, is -0.09 V, where a plain line gives -0.16. A single point with spin ended with no moment over 0.05 µB. A finer k-mesh moves PBEsol's barriers by up to 0.007 eV (0.2% of its gap), and the voltage across the film from -0.058 to -0.070 V (by 21%).", "polarised_downwards": "The relaxation took 6 DFT points, and left a largest force of 0.019 eV/Å. With the faces' tails fitted, r²SCAN+rVV10's voltage across the film, as the top's barrier less the bottom's, is -0.13 V, where a plain line gives 0.01. A single point with spin ended with no moment over 0.05 µB. A finer k-mesh moves PBEsol's barriers by up to 0.023 eV (0.6% of its gap), and the voltage across the film from -0.133 to -0.147 V (by 10%)."}, "the_film's_bulk": {"lattice": "stress-free", "atoms_in_its_cell": 12, "that_cell's_r²SCAN+rVV10_edges_A": [5.269, 5.059, 5.081], "angles_deg": [90.0, 90.0, 90.0], "gaps_eV": {"r²SCAN+rVV10": 4.39, "PBEsol": 3.83, "LDA": 3.79, "RPBE": 3.93, "TASK": 5.1, "HSE06": 5.53}, "the_polar_phase's_r²SCAN+rVV10_polarisation_across_the_film_uC_per_cm2": 54.3, "its_PBEsol_optical_permittivity": 5.43}, "the_electrodes": {"crystal": "bcc Mo", "face": "Mo(110)", "r²SCAN+rVV10_bulk_a_b_c_A": [3.14, 3.14, 3.14], "principal_strains_to_fit_the_film_percent": [3.0, 1.2], "atomic_planes": 5, "atoms_in_its_first_plane": {"Mo": 11}}, "on_switching": {"about": "Each polarity has its own lowest interfaces, so these include any change in their bonding or registry, which a real electrode may not follow. The effective screening length is ε₀ times the barrier's change over the displacement field's, and is negative where that bonding outweighs the imperfect screening.", "the_bottom_electrode": {"electron_barrier_with_the_polarisation_pointing_away_less_towards_it_eV": {"r²SCAN+rVV10": 0.04, "PBEsol": 0.03, "LDA": 0.03, "RPBE": 0.03, "TASK": 0.03, "the_methods_agree_in_sign": "too close to tell", "PBEsol_on_a_finer_k-mesh": 0.01}, "r²SCAN+rVV10_effective_screening_length_A": 0.003}, "the_top_electrode": {"electron_barrier_with_the_polarisation_pointing_away_less_towards_it_eV": {"r²SCAN+rVV10": -0.08, "PBEsol": -0.1, "LDA": -0.1, "RPBE": -0.1, "TASK": -0.07, "the_methods_agree_in_sign": "yes", "PBEsol_on_a_finer_k-mesh": -0.09}, "r²SCAN+rVV10_effective_screening_length_A": -0.007}, "built-in_voltage_as_the_top's_electron_barrier_less_the_bottom's_interpolated_to_no_displacement_field_V": {"r²SCAN+rVV10": -0.11, "PBEsol": -0.09, "LDA": -0.1, "RPBE": -0.1, "TASK": -0.1, "the_methods_agree_in_sign": "yes"}, "mean_of_the_two_electron_barriers_upwards_less_downwards_eV": {"r²SCAN+rVV10": 0.06, "PBEsol": 0.06, "LDA": 0.06, "RPBE": 0.06, "TASK": 0.05, "the_methods_agree_in_sign": "yes"}, "energy_polarised_upwards_less_downwards_J_per_m2": {"r²SCAN+rVV10": -0.13, "PBEsol": -0.14, "LDA": -0.15, "RPBE": -0.07, "the_methods_agree_in_sign": "yes", "PBEsol_on_a_finer_k-mesh": -0.14}, "r²SCAN+rVV10_voltage_on_the_top_electrode_that_would_make_both_equally_stable_to_first_order_V": 0.12}, "what_the_change_does": {"about": "These are against the same capacitor with no change. The changed face was searched afresh, so they include any change in its reconstruction or registry, which can outweigh a small change's own effect. The O comes from O₂ and the H comes from H₂ at 0 K, with no zero-point energy or correction of the molecule's binding.", "without_the_change": "It stays polar, with 98% of the bulk's polarisation across its middle.", "polarised_upwards": {"outcome": "It stays polar, with 97% of the bulk's polarisation across its middle.", "shift_of_the_top's_electron_barrier_eV": {"r²SCAN+rVV10": -0.06, "PBEsol": -0.04, "LDA": -0.04, "RPBE": -0.04, "TASK": -0.06, "the_methods_agree_in_sign": "too close to tell"}, "energy_of_the_change_eV_for_each_OH_added": {"r²SCAN+rVV10": -4.84, "PBEsol": -4.58, "LDA": -5.19, "RPBE": -3.75, "the_methods_agree_in_sign": "yes", "PBEsol_on_a_finer_k-mesh": -4.61}}, "polarised_downwards": {"outcome": "It stays polar, with 102% of the bulk's polarisation across its middle.", "shift_of_the_top's_electron_barrier_eV": {"r²SCAN+rVV10": -0.17, "PBEsol": -0.16, "LDA": -0.16, "RPBE": -0.16, "TASK": -0.15, "the_methods_agree_in_sign": "yes"}, "energy_of_the_change_eV_for_each_OH_added": {"r²SCAN+rVV10": -4.62, "PBEsol": -4.35, "LDA": -4.93, "RPBE": -3.64, "the_methods_agree_in_sign": "yes", "PBEsol_on_a_finer_k-mesh": -4.37}}}, "polarised_upwards": {"outcome": "It stays polar, with 97% of the bulk's polarisation across its middle.", "between_the_outermost_cation_planes_A": 17.75, "barriers_at_the_bottom_and_top_eV": {"HSE06's edges on r²SCAN+rVV10's line-up": {"for_electrons": [1.83, 1.74], "for_holes": [3.72, 3.81]}, "r²SCAN+rVV10": {"for_electrons": [1.42, 1.33], "for_holes": [3.0, 3.08]}, "PBEsol": {"for_electrons": [1.18, 1.12], "for_holes": [2.66, 2.72]}, "LDA": {"for_electrons": [1.14, 1.08], "for_holes": [2.67, 2.73]}, "RPBE": {"for_electrons": [1.24, 1.17], "for_holes": [2.71, 2.77]}, "TASK": {"for_electrons": [1.7, 1.61], "for_holes": [3.42, 3.5]}, "PBEsol_on_a_finer_k-mesh": {"for_electrons": [1.19, 1.12], "for_holes": [2.66, 2.73]}}, "upward_field_in_the_film_MV_per_cm": {"r²SCAN+rVV10": -0.5, "PBEsol": -0.3, "LDA": -0.4, "RPBE": -0.3, "TASK": -0.5}, "r²SCAN+rVV10_in_the_middle": {"upward_polarisation_of_its_structure_at_no_field_uC_per_cm2": 52.8, "upward_displacement_field_uC_per_cm2": 52.5, "strain_across_the_film_percent": 0.0}, "r²SCAN+rVV10_cation_planes_from_the_bottom": {"height_A": [0.0, 2.51, 5.06, 7.6, 10.15, 12.69, 15.23, 17.75], "cations'_offset_above_their_layer's_anions_A": [null, 0.27, 0.28, 0.28, 0.28, 0.28, 0.29, 0.3], "that_offset_in_the_bulk_A": [0.29, 0.29, 0.29, 0.29, 0.29, 0.29, 0.29, 0.29], "states_at_the_Fermi_level_per_eV_and_cation": [0.081, 0.0049, 0.00027, 2.6e-05, 2.6e-05, 0.00032, 0.0044, 0.064], "cations'_mean_Bader_charge_e": [2.45, 2.68, 2.68, 2.68, 2.68, 2.68, 2.68, 2.51]}, "r²SCAN+rVV10_interfaces": {"bottom": {"outermost_cations_to_the_electrode's_first_plane_A": 2.79, "that_plane's_buckling_A": 0.29, "outermost_non-metals'_heights_beyond_those_cations_A": {"O": [1.14, 1.19, 1.23, 1.35, 1.35, 1.5]}, "contacts_from_the_film_to_the_electrode": [{"pair": "O–Mo", "per_nm2": 18.8, "shortest_and_mean_A": [2.06, 2.18]}, {"pair": "Zr–Mo", "per_nm2": 26.3, "shortest_and_mean_A": [2.93, 3.41]}], "Bader_charge_of_the_electrode's_nearer_half_e_per_nm2": 3.03, "outermost_non-metals'_mean_Bader_charges_e": {"O": -1.25}, "search": "PET-MAD relaxed 192 structures, and DFT tried 4. In J/m² over the chosen one they had 0.00, 0.04, 0.07, 0.21 in r²SCAN+rVV10, roughly, and 0.00, 0.04, 0.13, 0.20 on PET-MAD."}, "top": {"outermost_cations_to_the_electrode's_first_plane_A": 2.74, "that_plane's_buckling_A": 0.28, "outermost_non-metals'_heights_beyond_those_cations_A": {"H": [1.21, 1.37, 2.19], "O": [0.37, 0.5, 0.67, 0.95, 0.96, 0.99, 1.06, 1.09, 1.36]}, "contacts_from_the_film_to_the_electrode": [{"pair": "H–Mo", "per_nm2": 7.5, "shortest_and_mean_A": [1.75, 1.87]}, {"pair": "O–Mo", "per_nm2": 20.0, "shortest_and_mean_A": [2.09, 2.21]}, {"pair": "Zr–Mo", "per_nm2": 25.0, "shortest_and_mean_A": [2.94, 3.33]}], "Bader_charge_of_the_electrode's_nearer_half_e_per_nm2": 4.92, "outermost_non-metals'_mean_Bader_charges_e": {"H": -0.44, "O": -1.25}, "search": "PET-MAD relaxed 192 structures, and DFT tried 4. In J/m² over the chosen one they had 0.00, 0.16, 0.00, 0.11 in r²SCAN+rVV10, roughly, and -0.07, -0.01, 0.00, 0.01 on PET-MAD."}}, "r²SCAN+rVV10_structure": {"formula": "O99Zr48H3Mo55", "cell_A": [[5.269, 0.0, 0.0], [0.0, 15.177, 0.0], [2.247, 2.049, 31.903]], "only_these_atoms_are_printed": "those from 0.7 Å inside the outermost cations' planes to 3.7 Å outside", "atoms_x_y_z_A": "Mo 0.69 14.73 -2.95; Mo 3.44 13.20 -2.92; Mo 2.13 6.36 -2.88; Mo 3.90 10.65 -2.84; Mo 4.95 5.02 -2.84; Mo 2.45 3.53 -2.76; Mo 0.99 11.92 -2.73; Mo 1.55 9.35 -2.71; Mo 3.02 0.79 -2.70; Mo 5.21 2.12 -2.67; Mo 4.39 7.67 -2.66; O 1.36 4.97 -1.50; O 4.15 3.70 -1.35; O 3.40 9.21 -1.35; O 0.73 13.51 -1.23; O 3.30 14.38 -1.19; O 0.65 8.36 -1.14; Zr 5.09 15.07 -0.07; Zr 2.47 7.70 -0.02; Zr 2.44 12.78 -0.02; Zr 5.10 10.06 -0.01; Zr 2.62 2.55 0.03; Zr 5.15 5.04 0.09; O 0.83 1.60 0.61; Zr 0.25 2.60 17.53; Zr 2.81 15.16 17.71; Zr 2.74 5.02 17.71; Zr 0.08 7.58 17.82; Zr 0.17 12.77 17.82; Zr 2.80 9.99 17.90; O 1.94 6.82 18.11; O 4.60 5.71 18.25; O 3.90 11.57 18.42; O 1.46 1.17 18.70; O 1.27 11.22 18.70; O 4.49 14.51 18.74; O 1.39 3.73 18.81; O 4.05 2.14 18.84; H 3.50 7.96 18.96; O 1.76 13.80 19.11; H 5.09 9.43 19.11; H 1.10 5.61 19.94; Mo 1.90 7.22 20.36; Mo 0.50 0.13 20.37; Mo 4.60 5.71 20.43; Mo 4.24 8.54 20.45; Mo 1.35 9.87 20.46; Mo 2.78 1.63 20.47; Mo 3.44 13.91 20.50; Mo 5.13 3.00 20.53; Mo 3.85 11.27 20.57; Mo 1.09 12.48 20.59; Mo 2.27 4.34 20.64"}}, "polarised_downwards": {"outcome": "It stays polar, with 102% of the bulk's polarisation across its middle.", "between_the_outermost_cation_planes_A": 17.72, "barriers_at_the_bottom_and_top_eV": {"HSE06's edges on r²SCAN+rVV10's line-up": {"for_electrons": [1.79, 1.66], "for_holes": [3.75, 3.88]}, "r²SCAN+rVV10": {"for_electrons": [1.38, 1.25], "for_holes": [3.02, 3.15]}, "PBEsol": {"for_electrons": [1.15, 1.02], "for_holes": [2.68, 2.81]}, "LDA": {"for_electrons": [1.11, 0.98], "for_holes": [2.69, 2.82]}, "RPBE": {"for_electrons": [1.21, 1.07], "for_holes": [2.73, 2.87]}, "TASK": {"for_electrons": [1.66, 1.55], "for_holes": [3.45, 3.56]}, "PBEsol_on_a_finer_k-mesh": {"for_electrons": [1.18, 1.03], "for_holes": [2.66, 2.8]}}, "upward_field_in_the_film_MV_per_cm": {"r²SCAN+rVV10": -0.7, "PBEsol": -0.8, "LDA": -0.7, "RPBE": -0.8, "TASK": -0.6}, "r²SCAN+rVV10_in_the_middle": {"upward_polarisation_of_its_structure_at_no_field_uC_per_cm2": -55.2, "upward_displacement_field_uC_per_cm2": -55.5, "strain_across_the_film_percent": -0.1}, "r²SCAN+rVV10_cation_planes_from_the_bottom": {"height_A": [0.0, 2.5, 5.03, 7.57, 10.11, 12.65, 15.19, 17.72], "cations'_offset_above_their_layer's_anions_A": [null, -0.29, -0.3, -0.3, -0.29, -0.29, -0.28, -0.32], "that_offset_in_the_bulk_A": [-0.29, -0.29, -0.29, -0.29, -0.29, -0.29, -0.29, -0.29], "states_at_the_Fermi_level_per_eV_and_cation": [0.15, 0.0079, 0.00063, 4.8e-05, 1.5e-05, 0.00015, 0.0022, 0.031], "cations'_mean_Bader_charge_e": [2.26, 2.67, 2.68, 2.68, 2.68, 2.68, 2.68, 2.63]}, "r²SCAN+rVV10_interfaces": {"bottom": {"outermost_cations_to_the_electrode's_first_plane_A": 2.56, "that_plane's_buckling_A": 0.32, "outermost_non-metals'_heights_beyond_those_cations_A": {"O": [0.28, 0.37, 0.48, 0.83, 0.86, 1.13]}, "contacts_from_the_film_to_the_electrode": [{"pair": "O–Mo", "per_nm2": 11.3, "shortest_and_mean_A": [2.09, 2.17]}, {"pair": "Zr–Mo", "per_nm2": 27.5, "shortest_and_mean_A": [2.79, 3.23]}], "the_film_is_reconstructed_here": "Its atoms under the outermost cations lie up to 0.7 Å from the bulk's sites.", "Bader_charge_of_the_electrode's_nearer_half_e_per_nm2": 0.42, "outermost_non-metals'_mean_Bader_charges_e": {"O": -1.26}, "search": "PET-MAD relaxed 192 structures, and DFT tried 4. In J/m² over the chosen one they had 0.16, 0.07, 0.00, 0.05 in r²SCAN+rVV10, roughly, and -0.09, -0.02, 0.00, 0.00 on PET-MAD."}, "top": {"outermost_cations_to_the_electrode's_first_plane_A": 3.08, "that_plane's_buckling_A": 0.42, "outermost_non-metals'_heights_beyond_those_cations_A": {"H": [1.56, 1.63, 2.41], "O": [1.18, 1.3, 1.31, 1.35, 1.55, 1.68, 1.76, 1.8, 1.82]}, "contacts_from_the_film_to_the_electrode": [{"pair": "H–Mo", "per_nm2": 7.5, "shortest_and_mean_A": [1.8, 1.9]}, {"pair": "O–Mo", "per_nm2": 27.5, "shortest_and_mean_A": [2.06, 2.18]}, {"pair": "Zr–Mo", "per_nm2": 20.0, "shortest_and_mean_A": [3.1, 3.53]}], "Bader_charge_of_the_electrode's_nearer_half_e_per_nm2": 7.84, "outermost_non-metals'_mean_Bader_charges_e": {"H": -0.45, "O": -1.22}, "search": "PET-MAD relaxed 192 structures, and DFT tried 4. In J/m² over the chosen one they had 0.00, 0.04, 0.12, 0.13 in r²SCAN+rVV10, roughly, and 0.00, 0.01, 0.10, 0.10 on PET-MAD."}}, "r²SCAN+rVV10_structure": {"formula": "O99Zr48H3Mo55", "cell_A": [[5.269, 0.0, 0.0], [0.0, 15.177, 0.0], [2.684, -0.208, 32.007]], "only_these_atoms_are_printed": "those from 0.7 Å inside the outermost cations' planes to 3.7 Å outside", "atoms_x_y_z_A": "Mo 2.77 10.75 -2.73; Mo 5.19 12.15 -2.73; Mo 0.87 6.63 -2.60; Mo 1.19 3.86 -2.58; Mo 2.16 13.48 -2.57; Mo 3.79 5.25 -2.57; Mo 1.50 1.11 -2.56; Mo 3.90 2.46 -2.55; Mo 0.48 9.37 -2.46; Mo 4.51 14.98 -2.45; Mo 3.18 7.90 -2.41; O 4.06 11.24 -1.13; O 3.77 3.83 -0.86; O 3.49 13.81 -0.83; O 1.12 3.97 -0.48; O 0.61 9.38 -0.37; O 3.21 8.26 -0.28; Zr 2.46 5.35 -0.09; Zr 5.17 2.46 -0.07; Zr 2.46 0.22 -0.06; Zr 5.12 7.53 -0.02; Zr 2.51 10.13 0.05; Zr 5.03 12.70 0.19; O 4.46 13.56 17.04; O 4.46 3.42 17.09; Zr 0.19 5.11 17.66; Zr 2.65 12.58 17.70; Zr 0.08 0.13 17.71; Zr 0.10 10.23 17.71; Zr 2.71 7.60 17.75; Zr 2.72 2.33 17.80; O 4.08 1.08 18.90; O 1.33 11.44 19.03; O 1.56 1.01 19.04; O 1.50 6.40 19.08; O 3.98 10.54 19.27; H 1.43 8.98 19.28; H 0.65 13.96 19.35; O 4.08 7.76 19.40; O 2.20 3.59 19.48; O 3.19 13.40 19.52; O 4.60 5.06 19.55; H 5.10 2.60 20.13; Mo 0.75 7.91 20.54; Mo 1.81 14.77 20.65; Mo 3.15 9.15 20.73; Mo 1.17 5.10 20.77; Mo 0.23 10.65 20.78; Mo 2.47 11.95 20.84; Mo 3.48 6.44 20.85; Mo 4.84 13.50 20.87; Mo 1.53 2.21 20.88; Mo 3.81 3.72 20.92; Mo 4.34 0.99 20.96"}}, "run_times": ["r²SCAN+rVV10 relaxation of the film's bulk crystal in VASP (12 atoms): 608 s on 32 vCPUs (AMD EPYC).", "r²SCAN+rVV10, PBEsol, LDA, RPBE, TASK band edges of the film's bulk crystal in VASP (12 atoms): 92 s on 32 vCPUs (AMD EPYC).", "HSE06 band edges of the film's bulk crystal in VASP (12 atoms): 2,387 s on 32 vCPUs (AMD EPYC).", "r²SCAN+rVV10 Berry phases and PBEsol optical permittivity of the film's bulk crystal in VASP (12 atoms): 736 s on 32 vCPUs (AMD EPYC).", "r²SCAN+rVV10 relaxation of an electrode's bulk crystal in VASP (2 atoms): 164 s on 16 vCPUs (AMD EPYC).", "r²SCAN+rVV10 relaxation and single points of a molecule in VASP, 2 runs (2 atoms): 117 to 313 s each on 16 vCPUs (AMD EPYC).", "search for an interface's structure with the learned potential PET-MAD, 4 runs (127 to 133 atoms): 561 to 1,000 s each on 32 vCPUs (AMD EPYC).", "first relaxation of a capacitor with the learned potential PET-MAD, 18 runs (163 to 205 atoms): 13 to 83 s each on 8 vCPUs (AMD EPYC, Intel Xeon).", "r²SCAN+rVV10 relaxation of a capacitor in VASP, with steps from PET-MAD, 19 runs (163 to 205 atoms): 1,697 to 6,405 s each on 32 vCPUs (AMD EPYC, Intel Xeon).", "r²SCAN+rVV10 single point of a capacitor in VASP, with Bader charges by critic2, 3 runs (199 to 205 atoms): 1,126 to 1,282 s each on 32 vCPUs (AMD EPYC, Intel Xeon).", "PBEsol, LDA, RPBE single points of a capacitor in VASP, 3 runs (199 to 205 atoms): 1,482 to 1,752 s each on 32 vCPUs (AMD EPYC).", "PBEsol single point of a capacitor in VASP, 3 runs (199 to 205 atoms): 938 to 1,605 s each on 32 vCPUs (AMD EPYC, Intel Xeon).", "r²SCAN+rVV10 single point of a capacitor with spin in VASP, 3 runs (199 to 205 atoms): 2,459 to 3,576 s each on 32 vCPUs (AMD EPYC, Intel Xeon).", "TASK single point of a capacitor in VASP, 3 runs (199 to 205 atoms): 1,198 to 1,677 s each on 32 vCPUs (AMD EPYC, Intel Xeon).", "r²SCAN+rVV10 band edges and Berry phase of a crystal that repeats the film's middle in VASP, 3 runs (12 atoms): 94 to 149 s each on 32 vCPUs (AMD EPYC)."]}